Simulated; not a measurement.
{"formula": "Ba6Lu2W3O18", "space_group": "R-3m", "property": "electric field gradients and quadrupole couplings", "method": {"name": "r²SCAN", "program": "dft", "known_error": "In our tests on 74 crystals, 83 quadrupole couplings of various elements lay typically 10% from the measured ones, and within 25% four times in five, though small ones can be far off."}, "notes": ["The gradients are for atoms at rest. Vzz is the tensor's principal value of largest size. A coupling is the size of eQVzz/h, for the isotope's tabulated quadrupole moment Q (Stone, IAEA, INDC(NDS)-0833, 2021). A site's number counts its element's sites in the structure's order.", "Spin–orbit coupling is left out, which can move the gradients at and beside Lu and W. In our tests it moved some heavy elements' by next to nothing, and Bi's in Bi₂Se₃ by over half.", "We haven't compared a gradient at W1 and W2 with measurement, so the known error doesn't cover it.", "The remaining notes are on the crystal's structure and ground state.", "In a wide-gap oxide of Ti, V, Nb, Ta, Mo or W, the gap in r²SCAN is typically 0 to 15% below the measured edge of absorption, by our tests.", "With spin–orbit coupling a gap in r²SCAN is usually too narrow, so it needn't be nearer the real one than the gap without."], "structure": {"cell": {"a": 5.856, "c": 42.671}, "sites": [["Ba", "6c", 0, 0, 0.0876], ["Ba", "6c", 0, 0, 0.1875], ["Ba", "6c", 0, 0, 0.3636], ["Lu", "6c", 0, 0, 0.2753], ["W", "3a", 0, 0, 0], ["W", "6c", 0, 0, 0.4486], ["O", "18h", 0.155, 0.845, 0.418], ["O", "18h", 0.1559, 0.8441, 0.9742], ["O", "18h", 0.1582, 0.8418, 0.5304]], "relaxed_in": "r²SCAN", "starting_structure": "a calculated one from the Materials Project"}, "values": {"sites": {"Ba1": {"Vzz_1e21_V_per_m2": 0.032, "asymmetry": 0.0, "isotope": "137Ba", "quadrupole_coupling_size_MHz": 0.182, "highest_NQR_line_MHz": 0.091}, "Ba2": {"Vzz_1e21_V_per_m2": 0.49, "asymmetry": 0.0, "isotope": "137Ba", "quadrupole_coupling_size_MHz": 2.78, "highest_NQR_line_MHz": 1.39}, "Ba3": {"Vzz_1e21_V_per_m2": -3.86, "asymmetry": 0.0, "isotope": "137Ba", "quadrupole_coupling_size_MHz": 22.0, "highest_NQR_line_MHz": 11.0}, "Lu": {"Vzz_1e21_V_per_m2": 3.1, "asymmetry": 0.0, "isotope": "175Lu", "quadrupole_coupling_size_MHz": 261, "highest_NQR_line_MHz": 56.0}, "W1": {"Vzz_1e21_V_per_m2": 2.65, "asymmetry": 0.0}, "W2": {"Vzz_1e21_V_per_m2": 10.9, "asymmetry": 0.0}, "O1": {"Vzz_1e21_V_per_m2": 1.96, "asymmetry": 0.17, "Vzz_axis": "along its bonds to Lu and W", "isotope": "17O", "quadrupole_coupling_size_MHz": 1.21, "highest_NQR_line_MHz": 0.361}, "O2": {"Vzz_1e21_V_per_m2": 0.95, "asymmetry": 0.06, "Vzz_axis": "towards a neighbouring W", "isotope": "17O", "quadrupole_coupling_size_MHz": 0.587, "highest_NQR_line_MHz": 0.176}, "O3": {"Vzz_1e21_V_per_m2": -1.83, "asymmetry": 0.02, "Vzz_axis": "at 49° to its shortest bond (to W)", "isotope": "17O", "quadrupole_coupling_size_MHz": 1.13, "highest_NQR_line_MHz": 0.339}}}, "ground_state": {"method": "r²SCAN", "program": "dft", "energy_above_hull_meV_per_atom": 0, "magnetic_order": "none"}, "notes_on_the_results": {"notes": ["By Löwdin's projections, O1's p orbital along the axis of Vzz holds 1.63 electrons, and the two across it 1.68 each on average; O2's p orbital along the axis of Vzz holds 1.63 electrons, and the two across it 1.66 each on average; O3's p orbital along the axis of Vzz holds 1.65 electrons, and the two across it 1.61 each on average. These counts move charge from anions to cations, so they compare only between sites with like neighbours, and to about 0.03 electron. In our tests an imbalance of under 0.2 electron followed the gradient poorly."]}, "run_times": {"this_property": ["r²SCAN single point with electric field gradients (29 atoms, 100 k-points): 10 s on 16 vCPUs (AMD EPYC).", "r²SCAN single point (29 atoms, 100 k-points): 16 s on 16 vCPUs (AMD EPYC).", "Together these used 6.9 vCPU-minutes."]}}